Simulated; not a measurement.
{"formula": "MnPd2Zn", "space_group": "I4/mmm", "property": "optical response and colour of a metal", "method": {"name": "r²SCAN", "program": "dft", "known_error": "In our tests on 21 metals, its reflectance near 633 nm missed the measured one by 4 percentage points in the median, but by 19 to 28 in copper, TiN and AuAl₂, and in an earlier test by 38 in VN."}, "notes": ["The spectrum is that of independent particles, without local fields or spin–orbit coupling. The free electrons' damping isn't calculated, but taken as 0.1 eV. The transitions between bands are smeared by 0.1 eV, and their lifetimes, which would smooth peaks and dips, are left out.", "A reflectance is a flat surface's at normal incidence, and the colour is that of its mirror reflection in daylight. They and ε are means over polarisations. The film is free-standing and has that mean ε, and the sunlight is AM1.5G. The sphere is far smaller than the wavelength, and a value for a range is a mean over photon energy.", "These are the figures of the magnetic order that is given, and can change much with that order. The plasma energy and colour can be far off if the moments are false.", "The lowest plasmon is taken as the first energy at which ε₁ rises through zero with an ε₂ under 2, or under 5 if that zero is sharp.", "The remaining notes are on the crystal's structure and ground state.", "r²SCAN can give a metal moments that are too large, or that the real one lacks, and can choose the wrong order."], "structure": {"cell": {"a": 4.063, "c": 6.955}, "sites": [["Mn", "2a", 0, 0, 0], ["Pd", "4d", 0, 0.5, 0.25], ["Zn", "2b", 0, 0, 0.5]], "relaxed_in": "r²SCAN", "starting_structure": "a calculated one from the Open Quantum Materials Database"}, "values": {"unscreened_plasma_energy_of_free_electrons_eV": 3.52, "least_unscreened_plasma_energy_over_polarisations_eV": 3.4, "polarisation_of_plasmon_and_onset": "none, as they are those of the mean ε", "lowest_plasmon_eV": null, "interband_onset_eV": null, "reflectance_percent": {"450 nm": 62, "550 nm": 62, "633 nm": 62, "650 nm": 62}, "permittivity_at_633_nm": {"ε1": -4.3, "ε2": 28}, "interband_ε2": {"0.5 eV": 26, "0.75 eV": 51, "1 eV": 44, "1.25 eV": 43, "1.5 eV": 41, "2 eV": 28, "3 eV": 12, "5 eV": 6.2}, "plasmonic_quality_−ε1/ε2_at_633_nm": 0.15, "colour_CIELAB": {"L*": 83, "a*": 0, "b*": 0, "C*": 0}, "sunlight_absorbed_by_an_opaque_piece_percent": 38, "daylight_through_a_10_nm_film_percent": 17, "width_of_hyperbolic_range_eV": 0.0, "absorption_of_a_small_sphere_in_water_um2_per_um3": {"400 to 700 nm": 13, "700 to 1350 nm": 3.5}, "mean_interband_ε2_from_800_to_2500_nm": 44}, "ground_state": {"method": "r²SCAN", "program": "dft", "energy_above_hull_meV_per_atom": 4, "magnetic_order": "antiferromagnetic"}, "notes_on_the_results": {"notes": ["The free electrons' plasma energy is 3.52 eV (3.4 across c and 3.7 along c). The mean ε₁ first rises through zero at 0.44 eV, but with an ε₂ of 35 that is too damped to count as a plasmon. The mean ε has no plasmon up to 24 eV.", "Up to 8 eV, the mean ε₂ of the transitions between bands has a local peak of 51 at 0.8 eV. It is already over 1 at 0.3 eV, the lowest energy that is looked at, so no onset is given.", "At 633 nm, depending on the polarisation, it reflects 59% across c and 68% along c, a contrast of 9 points.", "The absorption of a small sphere of it in water has no strong, clear peak between 0.5 and 5 eV, but rises to 69 μm² per μm³ by 5 eV. The sphere's plasmon needs ε₁ near −3.5 and a small ε₂.", "From 1.40 eV to 1.50 eV, ε₁ is negative for one polarisation and positive for another. But to count as hyperbolic it has to be larger in size than ε₂ in both, and no such range is 0.05 eV wide. Within that stretch it comes nearest at 1.43 eV, where ε is 4.0 + 41i across c and −4.7 + 57i along c."]}, "run_times": {"this_property": ["r²SCAN single point with independent-particle optics (8 atoms, 720 k-points, 180-point k-mesh for the optics, 131 bands, k·p interpolation between the k-points, spin-polarised): 2.2 min on 4 vCPUs (AMD EPYC)."]}}